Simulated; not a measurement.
{"material": "amorphous B₆₇H₂₄N₉ at 1.426 g/cm³", "family": "covalent amorphous films", "design": {"base": "B", "second": "N", "second_percent": 9, "third": "H", "third_percent": 24, "fourth": null, "fourth_percent": 0, "packing": 61}, "nominal_atomic_percent": {"B": 67.0, "H": 24.0, "N": 9.0}, "method": "One cell of this glass, which learned potentials quenched from the melt and DFT then relaxed. One cell's values scatter about the glass's. Springs hindered gas molecules from forming while it was hot, and where there is Si they also hinder any O from bonding to C or H. The density is an input. So fast a quench leaves far more dangling bonds than a real film has, and the composition may really crystallise or unmix. VASP then calculated the cells in r²SCAN+rVV10 at one k-point, without spin. A cell counts as relaxed if no force is over 0.15 eV/Å. A learned potential proposes how the ions follow a strain or a field, and directions in which it slides are pinned. That can leave one cell's modulus a fifth too high. The moduli are Voigt's averages, an upper bound. Neighbours are counted within 0.4 Å of the sum of their covalent radii but not across four-membered rings, and their means are over the atoms other than hydrogen. The mean bond length averages each kind of bond's median, and leaves out bonds to hydrogen. The formation energy is from the elements' crystals and molecules, whose runs had their own cutoff and k-meshes, with no correction. The electrons' responses are plain r²SCAN's. The spectrum is of independent electrons on a finer mesh, with the empty bands raised by HSE06's shift. The index is at 633 nm, from ε∞ in a finite field, with that spectrum's dispersion. A defect's absorption can pull a cell's index below √ε∞.", "check_against_measurements": {"summary": "Against measurements on deposited films, at their measured densities, this method's mean error, and its root-mean-square error in a change, were: Young's modulus 15% high and 31% (9 cases, and 4 with no value); index 31% high and 76% (10 cases, and 7 with no value); dielectric constant κ 4% low and 23% (13 cases, and 1 with no value). Over amorphous materials of all sorts, they were 1% high and 2% for 50 bond lengths, and 1% high and 13% for 53 coordination numbers. The index did no better than predicting no change. No formation energy or thermal conductivity was compared.", "properties": {"Young's modulus": {"bar": "missed, with an error in a change of 31%, against a bar of 22% and 143% for predicting no change", "least_change_taken_as_resolved": "37%"}, "dielectric constant κ": {"bar": "missed, with an error in a change of 23%, against a bar of 15% and 40% for predicting no change", "least_change_taken_as_resolved": "27%"}, "mean bond length": {"bar": "missed, with an error in a change of 2.7% among films, against a bar of 2% and 22% for predicting no change", "least_change_taken_as_resolved": "4%"}, "mean coordination number": {"bar": "missed, with an error in a change of 13% (15% among films), against a bar of 10% and 69% for predicting no change", "least_change_taken_as_resolved": "17%"}}, "failed": {"refractive index": "an error in a change of 76%, against a bar of 3.5% and 18% for predicting no change"}}, "atoms_in_the_cell": {"B": 82, "H": 29, "N": 11}, "density_g_per_cm3": 1.426, "youngs_modulus_gpa": 75.261, "mean_coordination": 5.366, "mean_bond_length_angstrom": 1.755, "formation_energy_ev_per_atom": -0.069, "pressure_gpa": -1.412, "bulk_modulus_gpa": 44.796, "shear_modulus_gpa": 30.845, "hse06_gap_between_levels_at_gamma_ev": 1.167, "failures": ["It gave no response to a field. Its ε∞ was very uneven or far too large, as a level in the gap can make it, and is left out."], "structure_from_the_learned_potential": {"cubic_cell_side_angstrom": 10.76, "positions_angstrom": {"B": [[2.932, 2.741, 2.44], [9.503, 3.522, 6.138], [8.351, 9.281, 2.042], [0.477, 4.182, 1.44], [6.634, 4.068, 3.029], [1.72, 1.473, 1.926], [8.072, 7.589, 0.539], [9.123, 2.044, 5.091], [6.728, 7.173, 10.19], [9.212, 7.044, 3.275], [10.705, 3.464, 3.055], [10.359, 0.946, 4.605], [2.928, 2.687, 4.418], [5.391, 0.861, 9.665], [0.512, 10.441, 5.591], [0.792, 5.059, 2.936], [9.79, 1.718, 1.036], [9.006, 7.388, 9.641], [5.254, 3.002, 3.282], [4.814, 0.322, 8.117], [1.987, 2.141, 6.434], [6.035, 5.634, 0.218], [1.617, 3.694, 7.151], [8.321, 7.706, 6.161], [9.573, 3.567, 4.398], [6.771, 2.954, 6.555], [0.28, 2.412, 1.722], [8.005, 4.095, 6.84], [7.982, 7.64, 4.414], [0.133, 6.159, 5.596], [9.125, 6.296, 4.998], [7.384, 1.125, 0.64], [0.434, 4.552, 6.168], [7.118, 5.079, 1.671], [1.716, 3.584, 5.372], [5.571, 1.865, 6.01], [1.167, 7.333, 4.74], [8.797, 4.463, 9.969], [10.747, 6.392, 3.829], [0.618, 8.889, 5.191], [9.347, 6.43, 0.315], [8.529, 4.724, 5.198], [7.301, 2.117, 5.118], [5.368, 4.349, 4.387], [5.306, 3.699, 6.078], [0.007, 8.279, 3.521], [0.6, 1.136, 6.228], [2.31, 1.331, 3.518], [1.835, 3.043, 1.064], [6.888, 9.568, 10.59], [6.749, 6.775, 1.305], [0.629, 7.649, 6.402], [9.811, 6.98, 6.679], [8.166, 5.007, 8.3], [10.668, 3.729, 7.553], [10.263, 4.852, 0.146], [6.769, 2.358, 2.93], [6.936, 4.049, 5.205], [8.322, 2.266, 6.662], [4.561, 2.776, 4.824], [0.438, 4.326, 4.453], [8.948, 8.842, 3.502], [7.992, 3.264, 3.97], [3.517, 2.34, 9.895], [1.295, 1.839, 4.81], [2.176, 4.541, 2.006], [2.053, 4.098, 3.718], [5.121, 1.993, 1.169], [9.415, 6.333, 8.232], [6.595, 5.653, 9.276], [8.438, 6.406, 1.802], [7.187, 4.412, 10.592], [9.998, 9.708, 4.596], [10.253, 6.143, 9.734], [8.615, 4.925, 0.786], [9.862, 8.827, 6.317], [9.942, 4.676, 8.786], [0.679, 2.177, 7.629], [0.533, 1.575, 3.26], [5.803, 1.565, 4.251], [7.698, 6.725, 8.419], [8.387, 9.179, 5.156]], "H": [[1.846, 3.421, 9.77], [3.002, 5.253, 1.552], [6.858, 3.287, 10.405], [9.864, 9.568, 7.256], [4.756, 5.366, 4.296], [3.335, 9.658, 7.488], [4.696, 0.047, 6.104], [6.362, 7.698, 7.031], [0.591, 8.643, 2.549], [0.816, 1.637, 8.682], [7.588, 10.011, 5.442], [5.522, 8.747, 9.213], [3.606, 2.367, 8.704], [6.864, 7.349, 4.13], [2.891, 0.308, 3.692], [6.053, 7.476, 1.963], [7.426, 0.38, 9.466], [5.491, 0.452, 3.954], [2.307, 7.147, 4.454], [1.969, 0.551, 1.219], [1.364, 7.734, 7.337], [2.428, 4.268, 7.805], [9.365, 8.515, 9.493], [4.768, 4.403, 6.868], [8.548, 1.459, 7.513], [3.028, 1.628, 6.632], [3.489, 9.733, 9.139], [4.874, 5.399, 0.283], [5.654, 5.35, 8.613]], "N": [[3.909, 9.974, 8.258], [8.762, 1.14, 0.593], [7.328, 7.458, 7.208], [6.748, 0.303, 10.236], [4.655, 1.651, 10.571], [6.189, 8.553, 9.954], [4.368, 2.699, 2.131], [7.911, 9.121, 0.802], [2.406, 2.954, 10.473], [6.521, 1.694, 1.581], [5.124, 0.691, 6.763]]}}, "structure_relaxed_by_dft": {"cubic_cell_side_angstrom": 10.76, "positions_angstrom": {"B": [[2.959, 2.795, 2.464], [9.547, 3.455, 6.154], [8.338, 9.321, 2.058], [0.516, 4.21, 1.478], [6.602, 4.125, 3.04], [1.726, 1.515, 1.974], [8.103, 7.634, 0.554], [9.081, 1.947, 5.111], [6.801, 7.214, 10.136], [9.221, 7.023, 3.304], [10.481, 3.442, 2.974], [10.236, 0.832, 4.525], [3.005, 2.768, 4.435], [5.38, 0.857, 9.65], [0.435, 10.447, 5.542], [0.749, 4.987, 3.078], [9.835, 1.743, 0.893], [8.888, 7.4, 9.643], [5.274, 2.988, 3.253], [4.83, 0.309, 8.105], [2.046, 2.131, 6.494], [6.038, 5.645, 0.198], [1.637, 3.671, 7.194], [8.326, 7.702, 6.162], [9.554, 3.525, 4.43], [6.809, 2.958, 6.45], [0.269, 2.424, 1.702], [8.043, 4.068, 6.828], [7.948, 7.643, 4.409], [0.174, 6.152, 5.663], [9.159, 6.286, 5.013], [7.381, 1.168, 0.564], [0.481, 4.556, 6.152], [7.081, 5.137, 1.66], [1.845, 3.646, 5.43], [5.592, 1.832, 5.972], [1.179, 7.302, 4.799], [8.839, 4.516, 10.015], [10.736, 6.375, 3.879], [0.594, 8.88, 5.232], [9.372, 6.473, 0.342], [8.552, 4.722, 5.216], [7.31, 2.008, 5.113], [5.386, 4.359, 4.366], [5.331, 3.669, 6.06], [10.752, 8.22, 3.568], [0.625, 1.187, 6.168], [2.327, 1.409, 3.551], [1.831, 3.072, 1.093], [6.89, 9.603, 10.577], [6.75, 6.821, 1.276], [0.663, 7.623, 6.431], [9.806, 7.026, 6.689], [8.144, 5.007, 8.281], [10.674, 3.684, 7.532], [10.3, 4.906, 0.275], [6.808, 2.394, 2.854], [6.958, 4.098, 5.158], [8.323, 2.25, 6.677], [4.606, 2.751, 4.809], [0.548, 3.665, 4.389], [8.896, 8.838, 3.515], [8.026, 3.198, 3.945], [3.487, 2.334, 9.912], [1.373, 2.044, 4.842], [2.166, 4.552, 2.083], [2.165, 4.169, 3.749], [5.114, 2.001, 1.142], [9.392, 6.376, 8.212], [6.575, 5.631, 9.252], [8.418, 6.414, 1.845], [7.202, 4.425, 10.608], [9.976, 9.648, 4.623], [10.12, 6.067, 9.74], [8.621, 4.943, 0.796], [9.816, 8.838, 6.328], [9.915, 4.674, 8.725], [0.728, 2.155, 7.649], [0.489, 1.63, 3.336], [5.845, 1.549, 4.209], [7.65, 6.73, 8.417], [8.318, 9.172, 5.137]], "H": [[1.823, 3.434, 9.79], [2.969, 5.291, 1.617], [6.9, 3.294, 10.405], [9.803, 9.597, 7.255], [4.718, 5.348, 4.293], [3.411, 9.58, 7.474], [4.716, 0.016, 6.106], [6.332, 7.69, 6.988], [0.575, 8.632, 2.608], [0.91, 1.621, 8.701], [7.508, 10.005, 5.388], [5.53, 8.778, 9.2], [3.545, 2.357, 8.722], [6.831, 7.353, 4.115], [2.913, 0.389, 3.753], [6.011, 7.528, 1.881], [7.397, 0.388, 9.408], [5.519, 0.454, 3.862], [2.326, 7.161, 4.498], [1.975, 0.584, 1.276], [1.401, 7.717, 7.365], [2.408, 4.279, 7.867], [9.288, 8.516, 9.469], [4.787, 4.344, 6.87], [8.463, 1.461, 7.561], [3.057, 1.541, 6.609], [3.486, 9.749, 9.13], [4.875, 5.416, 0.267], [5.599, 5.362, 8.627]], "N": [[3.95, 9.942, 8.254], [8.758, 1.22, 0.501], [7.297, 7.463, 7.196], [6.738, 0.329, 10.199], [4.63, 1.642, 10.557], [6.211, 8.581, 9.93], [4.38, 2.723, 2.113], [7.913, 9.182, 0.805], [2.392, 2.983, 10.5], [6.528, 1.728, 1.528], [5.149, 0.673, 6.753]]}}, "run_times": ["melt and quenches on learned NEPs in LAMMPS, and an anneal on PET-MAD-S 1.6, 6 runs (118 to 122 atoms): 3,888 to 6,669 s each on 4 vCPUs (AMD EPYC, Intel Xeon).", "r²SCAN+rVV10 relaxation in VASP, 6 runs (118 to 122 atoms): 684 to 2,863 s each on 16 vCPUs (AMD EPYC).", "r²SCAN response to a field in VASP, 4 runs (120 to 122 atoms): 711 to 1,142 s each on 16 vCPUs (AMD EPYC, Intel Xeon).", "r²SCAN+rVV10 force constants in VASP, 3 runs (120 to 122 atoms): 624 to 911 s each on 16 vCPUs (AMD EPYC, Intel Xeon).", "r²SCAN+rVV10 elastic constants in VASP, 5 runs (120 to 122 atoms): 975 to 2,120 s each on 16 vCPUs (AMD EPYC).", "HSE06 levels in VASP, 4 runs (120 to 122 atoms): 76 to 122 s each on 16 vCPUs (AMD EPYC, Intel Xeon).", "r²SCAN optical spectrum in VASP, 4 runs (120 to 122 atoms): 323 to 928 s each on 16 vCPUs (AMD EPYC, Intel Xeon).", "r²SCAN response to a field in VASP (again, by damped steps, as the Born charges had missed their sum rule), 3 runs (120 to 122 atoms): 1,479 to 9,921 s each on 16 vCPUs (AMD EPYC, Intel Xeon).", "r²SCAN+rVV10 force constants in VASP, with no result: 351 s on 16 vCPUs (AMD EPYC)."]}